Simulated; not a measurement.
{"formula": "Ca8Pd2In", "space_group": "C2/m", "property": "optical response and colour of a metal", "method": {"name": "r²SCAN", "program": "dft", "known_error": "In our tests on 21 metals, its reflectance near 633 nm missed the measured one by 4 percentage points in the median, but by 19 to 28 in copper, TiN and AuAl₂, and in an earlier test by 38 in VN."}, "notes": ["The spectrum is that of independent particles, without local fields or spin–orbit coupling. The free electrons' damping isn't calculated, but taken as 0.1 eV. The transitions between bands are smeared by 0.1 eV, and their lifetimes, which would smooth peaks and dips, are left out.", "A reflectance is a flat surface's at normal incidence, and the colour is that of its mirror reflection in daylight. They and ε are means over polarisations. The film is free-standing and has that mean ε, and the sunlight is AM1.5G. The sphere is far smaller than the wavelength, and a value for a range is a mean over photon energy.", "The lowest plasmon is taken as the first energy at which ε₁ rises through zero with an ε₂ under 2, or under 5 if that zero is sharp. The strongest peak of energy loss can lie far higher. Over 8 eV ε₁ often grazes zero, so the plasmon can be many eV wide, and another zero could have counted. Its energy hasn't been tested against measurement."], "values": {"unscreened_plasma_energy_of_free_electrons_eV": 2.54, "least_unscreened_plasma_energy_over_polarisations_eV": 2.38, "polarisation_of_plasmon_and_onset": "in the direction in which the crystal conducts best", "lowest_plasmon_eV": 9.33, "interband_onset_eV": null, "reflectance_percent": {"450 nm": 51, "550 nm": 60, "633 nm": 66, "650 nm": 66}, "permittivity_at_633_nm": {"ε1": -8.4, "ε2": 9.0}, "interband_ε2": {"0.5 eV": 62, "0.75 eV": 45, "1 eV": 36, "1.25 eV": 24, "1.5 eV": 18, "2 eV": 8.4, "3 eV": 4.0, "5 eV": 3.7}, "plasmonic_quality_−ε1/ε2_at_633_nm": 0.93, "colour_CIELAB": {"L*": 82, "a*": -1, "b*": 9, "C*": 9}, "sunlight_absorbed_by_an_opaque_piece_percent": 37, "daylight_through_a_10_nm_film_percent": 47, "width_of_hyperbolic_range_eV": 0.0, "absorption_of_a_small_sphere_in_water_um2_per_um3": {"400 to 700 nm": 45, "700 to 1350 nm": 5.9}, "mean_interband_ε2_from_800_to_2500_nm": 35}, "structure": {"cell": {"a": 9.222, "b": 13.594, "c": 5.703, "beta": 104.02}, "sites": [["Ca", "4g", 0, 0.2435, 0], ["Ca", "4i", 0.3761, 0, 0.1955], ["Ca", "8j", 0.1938, 0.1314, 0.5798], ["Pd", "4h", 0, 0.3165, 0.5], ["In", "2a", 0, 0, 0]], "relaxed_in": "r²SCAN", "starting_structure": "a calculated one from the Alexandria database"}, "ground_state": {"method": "r²SCAN", "program": "dft", "energy_above_hull_meV_per_atom": 64, "magnetic_order": "none"}, "notes_on_the_results": {"notes": ["The free electrons' plasma energy is 2.54 eV (2.8 at 13° from a, 2.4 at 27° from c and 2.4 along b). The plasmon is given for light polarised in the direction in which the crystal conducts best. That polarisation's ε₁ first rises through zero at 3.60 eV, but with an ε₂ of 3.9 that is too damped to count as a plasmon. With such a loss a zero counts only if its width is under a fifth of its energy, and this one's width is 3.48 eV. The lowest zero that is sharp, or has little loss, is the plasmon at 9.33 eV.", "For light polarised in the direction in which the crystal conducts best, the ε₂ of the transitions between bands is already over 1 at 0.3 eV, the lowest energy that is looked at, so no onset is given. A clear window, in which it stays under 1 just above the plasmon, is looked for only where the plasmon lies under 5 eV.", "At 633 nm, depending on the polarisation, the reflectance runs from 62 to 70%, a contrast of 8 points.", "The absorption of a small sphere of it in water has no strong, clear peak between 0.5 and 5 eV. The sphere's plasmon needs ε₁ near −3.5 and a small ε₂.", "From 3.47 eV to 4.39 eV, ε₁ is negative for one polarisation and positive for another, and that is the widest of several such stretches. But to count as hyperbolic it has to be larger in size than ε₂ in both, and no such range is 0.05 eV wide. Within that stretch it comes nearest at 4.00 eV, where ε is −1.3 + 3.8i at 6° from c and 0.67 + 4.3i nearly perpendicular to the bc plane."]}, "run_times": {"this_property": ["r²SCAN single point with independent-particle optics (11 atoms, 200 k-points, 100-point k-mesh for the optics, 209 bands, k·p interpolation between the k-points): 91 s on 16 vCPUs (Intel Xeon)."]}}